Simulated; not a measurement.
{"material": "amorphous SiO₂/largely crystalline HfO₂ with an oxide layer of Pa", "family": "dipole layers between amorphous silica and largely crystalline hafnia", "design": {"dopant": "Pa", "codopant": null, "share": 50}, "added_cations_1e14_per_cm2": {"Pa": 7.26}, "method": "Learned potentials made this structure. NEP89 quenched the two films, and PET-MAD relaxed them, and then, with every mass set to 25 u, melted the middle of the stack at 5000 K, held it at 3200 K for 4.5 ps, cooled it to 1400 K in 9 ps and then to 100 K, and relaxed it. r²SCAN at 500 eV (PAW, Γ point, dipole correction) then relaxed it for up to 12 steps, towards 0.12 eV/Å. Atoms tagged 0 stayed where the potentials put them, and those tagged 2 moved as one body. The undoped stacks' and crystalline oxides' values were calculated beforehand in the DFT code, with the same PAW files. A threshold shift is the vacuum step of a blank, which is the same stack with a layer of HfO₂, less this stack's.", "check_against_measurements": "This method missed its check: for six elements, differences between mean shifts were 0.32 V off, where 0.25 was allowed and predicting no change gives 0.44. That supports a large change's direction, and not its size. The other quantities are unchecked. No measured shift was compared for Pa.", "limits": "There is no silicon channel, gate metal or fixed charge, and the layer was put at the interface by hand. The potentials have no explicit long-range electrostatics. PET-MAD's energies favour large dipoles more than r²SCAN's do, so it probably exaggerates differences between layers. The slab's free faces can set its gap. The melt's height is fixed by an assumed volume for each oxide, which the added thickness mostly repeats.", "note": "This is one small glass. Its step scatters from glass to glass by 0.6 to 1.2 V, depending on the layer, so only the mean of many is a prediction. A state's shares are as the DFT code divides it among the atoms, and another division would give other shares.", "zero_of_the_shifts": "The blank only adds HfO₂ to HfO₂, which should shift nothing, yet its vacuum step lies 0.26 ± 0.05 V from that of the stack with no layer, for an unknown cause. So the zero of these shifts is unsure by about that much, and those from the blank were mostly more negative than the measured ones.", "threshold_shift_of_all_cells_V": {"mean": -0.263, "standard_error": 0.056, "cells": 127, "mean_from_the_stack_with_no_layer": 0.001}, "r2SCAN": {"vacuum_step_hafnia_less_silica_eV": -1.014, "slab_gap_eV": 2.457, "highest_filled_state_shares": {"O": 0.94, "Si": 0.01, "Hf": 0.04, "Pa": 0.01}, "lowest_empty_state_shares": {"O": 0.12, "Si": 0.0, "Hf": 0.01, "Pa": 0.87}, "threshold_shift_V": -0.381, "largest_force_left_eV_per_angstrom": 0.091, "dopants": {"Pa": {"effective_coordination_number": 5.46, "oxygen_bond_angstrom": 2.17, "share_of_its_oxygens_on_Si": 0.26, "share_of_its_oxygens_on_Hf": 0.57}}, "Si_O_Si_bridges": 41, "oxygens_on_one_Si": 14, "O_O_bonds": 0}, "structure_from_the_learned_potentials": {"cell_angstrom": [10.5, 10.5, 30.0], "elements": "O O Si O Si O O O O O Si Si O O O O O O O Si O O Si O O O O O Si O O O O Si O Si O Si O O Si O O O Si O O O Si O Si Si Si Si Si O O O O O O O O O Si Si Si Si O Si O Si O O O Hf O O O O O O O Hf Hf O O O O O Hf Hf O O O O O O Hf Hf O O Hf O Hf O O Hf Hf O Hf Hf O O Hf O Hf O O Hf O O O O O O Hf O Hf O O Hf O O O Hf O Hf Hf O O Hf Hf O O O O Pa O O O O Pa O O Pa O O O O O O O O Pa O Pa Pa O Pa O Pa", "tags": "1110110010000111110001001100101010111010100110110100000000110000011111112122121211122221112122111121111112211221122212222121222211221112112221121111111111111111111111111111", "positions_angstrom": [[3.654, 3.215, 11.496], [10.112, 4.356, 9.423], [1.274, 0.687, 9.378], [2.556, 7.418, 8.794], [2.138, 6.316, 17.509], [8.521, 7.257, 18.271], [2.048, 0.667, 7.967], [3.734, 3.728, 6.034], [10.413, 6.414, 12.624], [0.396, 8.59, 7.75], [4.088, 7.032, 8.444], [5.14, 9.681, 6.915], [4.251, 5.845, 7.356], [4.633, 0.547, 11.178], [1.297, 9.644, 9.883], [8.692, 6.296, 10.667], [0.469, 7.256, 10.146], [1.492, 4.32, 12.357], [7.866, 5.01, 7.645], [4.957, 4.532, 6.718], [5.914, 10.472, 8.116], [8.339, 10.406, 9.163], [1.022, 4.642, 8.607], [4.654, 8.32, 7.654], [8.234, 1.781, 10.959], [6.382, 9.152, 10.346], [7.579, 8.41, 7.945], [7.849, 2.363, 8.384], [0.038, 4.808, 12.9], [9.134, 9.117, 5.873], [10.269, 4.365, 14.412], [1.551, 3.405, 7.696], [7.422, 4.221, 10.019], [1.189, 8.236, 9.098], [6.707, 10.189, 12.735], [9.854, 7.207, 11.305], [4.604, 8.448, 11.938], [7.139, 3.821, 8.464], [3.404, 5.981, 11.647], [9.204, 5.132, 5.502], [2.698, 4.57, 11.296], [6.347, 9.361, 5.839], [3.873, 10.435, 6.242], [2.162, 4.762, 9.759], [5.568, 9.756, 11.622], [7.524, 7.031, 5.758], [5.948, 6.25, 12.265], [2.93, 1.195, 13.032], [2.306, 0.413, 6.384], [2.174, 1.471, 10.45], [7.704, 5.474, 6.096], [7.001, 9.549, 8.94], [0.225, 5.644, 5.889], [2.143, 3.384, 6.154], [7.676, 8.526, 6.32], [5.615, 3.677, 7.935], [6.231, 4.824, 5.69], [2.024, 1.841, 5.65], [4.942, 6.775, 9.783], [10.335, 1.429, 9.282], [0.423, 7.21, 5.433], [0.58, 5.734, 7.483], [1.295, 9.807, 5.718], [1.266, 4.502, 5.325], [0.193, 8.676, 6.158], [4.745, 6.882, 11.411], [8.902, 4.715, 10.464], [8.709, 1.428, 9.443], [4.363, 4.809, 13.897], [4.199, 10.236, 16.625], [2.272, 5.43, 16.145], [3.378, 1.546, 11.505], [9.05, 6.994, 22.841], [6.953, 0.754, 17.437], [7.3, 9.746, 24.614], [5.552, 8.458, 24.234], [3.627, 0.592, 21.068], [2.054, 4.474, 22.651], [0.812, 7.233, 17.572], [3.804, 2.064, 24.673], [9.265, 1.823, 19.464], [3.442, 3.323, 20.448], [9.543, 0.708, 13.37], [9.056, 3.215, 24.239], [0.301, 0.63, 23.14], [5.558, 4.466, 22.654], [0.306, 2.064, 24.668], [7.291, 0.29, 21.025], [0.881, 3.15, 20.351], [5.326, 9.125, 16.328], [9.05, 8.458, 24.233], [9.177, 10.342, 20.361], [3.797, 9.748, 24.609], [7.301, 7.306, 24.661], [1.815, 10.217, 19.066], [8.295, 9.601, 15.659], [3.951, 8.685, 20.437], [2.854, 2.573, 17.746], [7.302, 5.875, 23.134], [8.89, 1.441, 17.506], [3.966, 5.741, 20.942], [2.027, 2.508, 15.128], [8.663, 3.95, 15.633], [7.396, 3.501, 20.786], [10.305, 6.826, 19.25], [3.799, 7.308, 24.66], [3.802, 4.503, 24.606], [2.075, 4.939, 20.507], [1.883, 8.984, 20.616], [0.297, 9.749, 24.605], [3.8, 5.877, 23.134], [9.338, 3.678, 20.559], [0.322, 9.076, 14.338], [7.306, 2.062, 24.675], [3.802, 0.63, 23.146], [0.303, 4.505, 24.602], [4.874, 7.139, 19.484], [5.556, 9.716, 22.656], [2.052, 6.996, 22.836], [5.556, 3.212, 24.241], [2.054, 1.744, 22.852], [7.566, 5.524, 16.179], [5.551, 6.99, 22.844], [0.47, 0.448, 21.095], [2.049, 9.72, 22.651], [9.054, 4.469, 22.651], [2.055, 3.216, 24.237], [5.555, 1.741, 22.859], [5.389, 10.388, 20.277], [2.714, 9.935, 16.043], [9.052, 1.745, 22.855], [7.303, 0.627, 23.147], [1.641, 5.001, 18.497], [10.133, 3.263, 16.94], [1.783, 7.066, 20.089], [2.051, 8.46, 24.23], [0.131, 5.514, 21.038], [5.49, 3.99, 20.569], [0.301, 5.879, 23.129], [7.306, 4.502, 24.609], [9.046, 9.72, 22.654], [7.305, 5.415, 18.278], [1.546, 3.66, 16.703], [0.302, 7.309, 24.656], [8.172, 2.055, 15.191], [6.031, 6.912, 17.709], [4.358, 0.209, 18.212], [8.678, 9.12, 13.727], [9.394, 4.087, 11.916], [7.664, 3.303, 17.538], [5.783, 2.297, 13.088], [9.162, 4.999, 19.104], [4.12, 2.751, 14.312], [9.282, 8.624, 11.755], [7.545, 4.241, 13.867], [5.544, 2.382, 17.601], [5.417, 4.366, 18.551], [0.072, 0.747, 16.486], [6.466, 5.926, 20.199], [3.5, 6.917, 18.063], [5.518, 1.937, 19.715], [10.23, 8.539, 20.326], [7.564, 7.355, 14.204], [8.884, 10.011, 18.412], [7.83, 1.974, 13.037], [6.247, 8.811, 19.374], [1.161, 0.335, 14.862], [2.293, 1.636, 19.665], [4.618, 1.12, 15.781], [7.21, 8.784, 17.391], [5.414, 3.605, 15.822], [6.158, 5.795, 14.35]]}, "structure_after_r2SCAN": {"cell_angstrom": [10.5, 10.5, 30.0], "elements": "O O Si O Si O O O O O Si Si O O O O O O O Si O O Si O O O O O Si O O O O Si O Si O Si O O Si O O O Si O O O Si O Si Si Si Si Si O O O O O O O O O Si Si Si Si O Si O Si O O O Hf O O O O O O O Hf Hf O O O O O Hf Hf O O O O O O Hf Hf O O Hf O Hf O O Hf Hf O Hf Hf O O Hf O Hf O O Hf O O O O O O Hf O Hf O O Hf O O O Hf O Hf Hf O O Hf Hf O O O O Pa O O O O Pa O O Pa O O O O O O O O Pa O Pa Pa O Pa O Pa", "tags": "1110110010000111110001001100101010111010100110110100000000110000011111112122121211122221112122111121111112211221122212222121222211221112112221121111111111111111111111111111", "positions_angstrom": [[3.6, 3.294, 11.513], [10.114, 4.371, 9.442], [1.262, 0.692, 9.368], [2.556, 7.418, 8.794], [1.899, 6.704, 17.407], [8.264, 7.712, 18.238], [2.048, 0.667, 7.967], [3.734, 3.728, 6.034], [10.354, 6.533, 12.611], [0.396, 8.59, 7.75], [4.088, 7.032, 8.444], [5.14, 9.681, 6.915], [4.251, 5.845, 7.356], [4.562, 0.603, 11.18], [1.309, 9.652, 9.883], [8.662, 6.35, 10.632], [0.438, 7.283, 10.142], [1.432, 4.416, 12.341], [7.866, 5.01, 7.645], [4.957, 4.532, 6.718], [5.914, 10.472, 8.116], [8.318, 10.417, 9.215], [1.022, 4.642, 8.607], [4.654, 8.32, 7.654], [8.252, 1.869, 10.97], [6.328, 9.181, 10.333], [7.579, 8.41, 7.945], [7.849, 2.363, 8.384], [-0.002, 4.942, 12.899], [9.134, 9.117, 5.873], [10.225, 4.558, 14.426], [1.551, 3.405, 7.696], [7.418, 4.248, 10.015], [1.189, 8.236, 9.098], [6.661, 10.288, 12.685], [9.797, 7.3, 11.274], [4.557, 8.508, 11.923], [7.139, 3.821, 8.464], [3.318, 6.094, 11.592], [9.204, 5.132, 5.502], [2.652, 4.659, 11.29], [6.347, 9.361, 5.839], [3.873, 10.435, 6.242], [2.16, 4.787, 9.742], [5.522, 9.82, 11.6], [7.524, 7.031, 5.758], [5.869, 6.276, 12.24], [2.83, 1.336, 13.032], [2.306, 0.413, 6.384], [2.133, 1.526, 10.433], [7.704, 5.474, 6.096], [7.001, 9.549, 8.94], [0.225, 5.644, 5.889], [2.143, 3.384, 6.154], [7.676, 8.526, 6.32], [5.615, 3.677, 7.935], [6.231, 4.824, 5.69], [2.024, 1.841, 5.65], [4.95, 6.791, 9.776], [10.321, 1.421, 9.266], [0.423, 7.21, 5.433], [0.58, 5.734, 7.483], [1.295, 9.807, 5.718], [1.266, 4.502, 5.325], [0.193, 8.676, 6.158], [4.694, 6.945, 11.383], [8.892, 4.77, 10.447], [8.698, 1.445, 9.468], [4.137, 5.051, 13.827], [3.979, 10.634, 16.61], [2.038, 5.812, 16.044], [3.318, 1.615, 11.503], [8.799, 7.524, 22.755], [6.762, 1.154, 17.358], [7.049, 10.277, 24.528], [5.302, 8.988, 24.149], [3.386, 1.072, 20.995], [1.804, 5.004, 22.565], [0.535, 7.574, 17.47], [3.553, 2.594, 24.587], [9.054, 2.277, 19.396], [3.199, 3.814, 20.412], [9.37, 0.937, 13.423], [8.806, 3.746, 24.153], [0.051, 1.16, 23.054], [5.307, 4.996, 22.568], [0.055, 2.594, 24.582], [7.046, 0.757, 20.928], [0.63, 3.654, 20.341], [5.106, 9.543, 16.259], [8.8, 8.989, 24.147], [8.948, 10.825, 20.304], [3.546, 10.279, 24.523], [7.05, 7.837, 24.575], [1.61, 10.701, 19.042], [8.092, 9.831, 15.574], [3.72, 9.132, 20.373], [2.626, 2.964, 17.748], [7.051, 6.405, 23.049], [8.72, 1.819, 17.433], [3.725, 6.245, 20.846], [1.941, 2.798, 15.067], [8.554, 4.309, 15.649], [7.152, 3.968, 20.704], [10.05, 7.306, 19.19], [3.548, 7.839, 24.575], [3.551, 5.034, 24.52], [1.841, 5.44, 20.424], [1.666, 9.436, 20.55], [0.047, 10.28, 24.519], [3.55, 6.408, 23.049], [9.098, 4.157, 20.499], [0.153, 9.356, 14.315], [7.055, 2.592, 24.59], [3.552, 1.16, 23.061], [0.053, 5.035, 24.516], [4.624, 7.594, 19.376], [5.305, 10.247, 22.57], [1.802, 7.527, 22.751], [5.306, 3.743, 24.155], [1.804, 2.275, 22.766], [7.457, 5.905, 16.124], [5.301, 7.521, 22.758], [0.232, 0.986, 21.013], [1.799, 10.25, 22.565], [8.803, 5.0, 22.565], [1.804, 3.746, 24.151], [5.304, 2.272, 22.773], [5.142, 10.83, 20.2], [2.507, 10.322, 16.008], [8.802, 2.275, 22.769], [7.053, 1.158, 23.062], [1.474, 5.389, 18.406], [9.992, 3.638, 16.967], [1.552, 7.532, 19.965], [1.8, 8.991, 24.144], [-0.119, 6.03, 20.948], [5.239, 4.451, 20.503], [0.05, 6.41, 23.043], [7.056, 5.033, 24.523], [8.795, 10.25, 22.568], [7.084, 5.852, 18.216], [1.39, 4.013, 16.604], [0.052, 7.839, 24.571], [8.117, 2.412, 15.19], [5.818, 7.331, 17.605], [4.178, 0.61, 18.176], [8.54, 9.289, 13.665], [9.347, 4.178, 11.942], [7.463, 3.689, 17.46], [5.745, 2.423, 13.143], [8.933, 5.45, 19.026], [3.987, 3.023, 14.218], [9.219, 8.714, 11.718], [7.462, 4.547, 13.862], [5.373, 2.781, 17.552], [5.232, 4.77, 18.468], [-0.128, 1.122, 16.347], [6.211, 6.389, 20.114], [3.255, 7.362, 17.929], [5.266, 2.398, 19.638], [10.013, 9.026, 20.273], [7.222, 7.673, 14.118], [8.676, 10.445, 18.358], [7.788, 2.307, 13.029], [5.998, 9.247, 19.284], [0.981, 0.636, 14.769], [2.014, 2.132, 19.698], [4.4, 1.535, 15.792], [6.981, 9.217, 17.33], [5.309, 3.953, 15.69], [5.995, 6.006, 14.355]]}, "run_times": ["melt and quench of 2 cells with the learned potential PET-MAD, 64 runs (172 atoms): 2,159 to 5,336 s each on 4 vCPUs (AMD EPYC, Intel Xeon).", "r²SCAN relaxation, 128 runs (172 atoms): 265 to 5,356 s each on 16 vCPUs (AMD EPYC, Intel Xeon).", "HSE06 single point, 4 runs (172 atoms): 489 to 1,378 s each on 16 vCPUs (AMD EPYC, Intel Xeon)."]}